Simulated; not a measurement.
{"formula": "Ag2MgSiTe4", "space_group": "I-42m", "property": "doping limits", "method": {"name": "r²SCAN+rVV10 supercells of the charged native defects, at one k-point, corrected for their size, and set against HSE06's band edges", "program": "VASP 6.6.1, with our DFT code for the band edges and the permittivity, and pydefect 0.10.1 for the correction", "known_error": "Where two crystals' limits differed by 0.75 eV or more, the one with the lower value had reached the higher measured carrier density in 26 of 26 p-type pairs, mostly against three oxides, and 36 of 47 n-type ones, and in wide gaps the limits can be too hopeful by 0.7 eV or more."}, "notes": ["A limit is the Fermi level at which the first of these native defects costs nothing, and says nothing of whether a dopant dissolves or is shallow.", "The remaining notes are on the crystal's structure and ground state.", "r²SCAN+rVV10 puts Cu's and Ag's filled d levels too high, so such a compound's gap is typically 0.6 to 1.1 eV too narrow, and can close.", "With spin–orbit coupling a gap in r²SCAN+rVV10 is usually too narrow, so it needn't be nearer the real one than the gap without."], "caution": "Some of these results are doubtful; see the notes after them.", "values": {"host_band_gap_eV": 1.42, "p_type_limit_above_valence_band_eV": 0.1, "n_type_limit_below_conduction_band_eV": 0.85, "growth_for_these_limits": "the only one that competing phases leave"}, "structure": {"cell": {"a": 6.27, "c": 12.535}, "sites": [["Ag", "4d", 0, 0.5, 0.25], ["Mg", "2a", 0, 0, 0], ["Si", "2b", 0, 0, 0.5], ["Te", "8i", 0.2297, 0.2297, 0.3799]], "relaxed_in": "r²SCAN+rVV10", "starting_structure": "a calculated one, made by putting other elements into a structure from the Materials Project or the Crystallography Open Database and relaxing it with the learned potential PET-OMat"}, "ground_state": {"method": "r²SCAN+rVV10", "program": "our DFT code", "energy_above_hull_meV_per_atom": 30, "magnetic_order": "none"}, "notes_on_the_results": {"notes": ["The limits are from vacancies of Ag, Mg, Si and Te; the vacancy of a whole SiTe₄ ion; interstitial Ag, Mg, Si and Te; the antisites Te on Ag, Te on Mg, Te on Si, Ag on Te, Mg on Te, Mg on Ag, Si on Ag, Si on Mg, Ag on Mg, Mg on Si and Si on Te. Net charges are in brackets, with any spin. With its electrons paired, each is taken at its usual charges, or, if it has none, at growing charges of both signs, up to one that is too great for it, and beyond 4 only as far as its ions' full charges lead. Unpaired electrons are tried where one of those states has a level for them. A listed state needn't be the defect's stable one anywhere in the gap, and at a high charge may include carriers that the host traps beside it. No molecular ion was calculated as an interstitial. The supercell has 48 atoms, and its images lie 11.7 Å apart. There, at one mean-value k-point, away from Γ, VASP relaxed 66 defect structures with PBEsol, and then, with r²SCAN+rVV10, each defect's best at each charge that it held. A relaxation stops, often at its first step in the second functional, once it is predicted to gain under 4 meV more in the first or 8 meV in the second, and that gain is counted. One that runs out of steps may have up to 50 meV left. The size correction (after Kumagai and Oba) uses a static permittivity of 9.8 to 9.9 by axis.", "Aligned by the mean electrostatic potential, HSE06's valence-band top lies 0.31 eV below r²SCAN+rVV10's, and its conduction-band bottom 0.14 eV above r²SCAN+rVV10's, whose gap is 0.97 eV with the supercell's settings. These values leave out spin–orbit coupling, which narrows the ground state's gap by 0.18 eV. The chemical potentials are bounded by the crystal's competing phases, calculated in our DFT code with r²SCAN+rVV10 at 0 K. Any lower form of its own formula is ignored. These energies put the crystal 30 meV per atom above its competing phases of other formulas, which is within the functional's error, so it is taken as level with them, which narrows the chemical potentials' range or fixes them.", "p-type limit: 0.10 eV, counted from the valence-band top into the gap. With the Fermi level there, Mg on Ag (+) costs nothing. By HSE06's edges that is too near the edge to tell whether p-type doping is hindered. This is with chemical potentials, counted from the elements at 0 K, of −0.08 eV for Ag, −1.97 eV for Mg, −0.11 eV for Si and −0.09 eV for Te, in equilibrium with solid MgTe from the Materials Project, solid MgTe₂ from the Materials Project, solid Si₂Te₃ from our own calculations and solid Ag₈SiTe₆ from Alexandria. The limit depends on how stable solid Si₂Te₃ and solid Ag₈SiTe₆ really are, for which only a predicted structure was used.", "In that growth, with the Fermi level at the valence-band top, the formation energies, in the order in which the donors would pin it, are −0.10 eV for Mg on Ag (+), 0.31 eV for interstitial Ag (+), 0.65 eV for Si on Mg (2+), 1.32 eV for Si on Ag (3+), 1.02 eV for interstitial Mg (2+), 1.21 eV for Te on Mg (2+), 1.36 eV for Si on Ag (2+, spin 1/2), 2.19 eV for Te on Ag (3+), 1.64 eV for interstitial Si (2+), 0.89 eV for Si on Mg (+, spin 1/2), 0.94 eV for Te on Mg (+, spin 1/2), 1.96 eV for the Te vacancy (2+), 1.17 eV for Te on Ag (+), 3.17 eV for Mg on Te (2+), 1.89 eV for interstitial Mg (+, spin 1/2), 1.97 eV for the Te vacancy (+, spin 1/2), 1.97 eV for Ag on Te (+), 2.04 eV for interstitial Si (+, spin 1/2) and 3.47 eV for Mg on Te (+, spin 1/2). Where a defect costs more at a greater charge, by these energies it never takes that charge with the Fermi level in the gap. For the SiTe₄ vacancy (4+) and a lower form of Mg on Te (2+) there is only a rough estimate from PBEsol, by which each would pin the Fermi level later. Mg on Ag (+) has 4 Te at 2.77 Å, where Ag had 4 Te at 2.76 Å.", "n-type limit: 0.85 eV, counted from the conduction-band bottom into the gap. With the Fermi level there, Ag on Mg (−) costs nothing. This is in the same growth. The limit depends on how stable solid Si₂Te₃ and solid Ag₈SiTe₆ really are, for which only a predicted structure was used.", "In that growth, with the Fermi level at the conduction-band bottom, the formation energies, in the order in which the acceptors would pin it, are −0.85 eV for Ag on Mg (−), −0.76 eV for the Ag vacancy (−), −0.98 eV for the Mg vacancy (2−), −0.49 eV for Mg on Si (2−), 0.02 eV for the Mg vacancy (−, spin 1/2), 0.96 eV for the Si vacancy (3−, spin 1/2), 1.37 eV for the Si vacancy (4−), 0.41 eV for Mg on Si (−, spin 1/2), 2.07 eV for Ag on Te (3−), 1.54 eV for interstitial Te (2−), 1.85 eV for Si on Te (2−), 3.52 eV for Mg on Te (3−, spin 1/2), 2.77 eV for the Te vacancy (2−), 1.40 eV for Ag on Te (−), 2.92 eV for Mg on Te (2−), 1.65 eV for Si on Te (−, spin 1/2), 2.68 eV for the Te vacancy (−, spin 1/2) and 3.15 eV for Mg on Te (−, spin 1/2). Where a defect costs more at a greater charge, by these energies it never takes that charge with the Fermi level in the gap. For interstitial Te (3−) and Mg on Te (4−) there is only a rough estimate from PBEsol, by which each would pin the Fermi level later. Ag on Mg (−) has 4 Te at 2.81 Å, where Mg had 4 Te at 2.83 Å.", "Interstitial Si (4+), interstitial Si (3+), Te on Ag (2+), Te on Mg (4+), Te on Mg (3+), Te on Si (2+), Te on Si (+), Ag on Te (3+), Ag on Te (2+), Mg on Te (4+) and Mg on Te (3+) are left out, since each doesn't hold that charge here, and takes electrons from the valence band or from distant atoms. Interstitial Te (−) and Ag on Te (2−) are left out, since each doesn't hold that charge here, and gives electrons to the conduction band or to distant atoms. Whether a defect holds a charge was tested only in PBEsol or r²SCAN, so a state that is left out might be held with the Fermi level between r²SCAN's band edge and HSE06's. The p-type limit lies beyond r²SCAN's own band edge, so such a state could pin the Fermi level sooner. A hole or an electron in a wide orbital that is made of a band's own states is taken to move with that band's edge from r²SCAN to HSE06. The formation energies above include that change, which is 0.14 eV for interstitial Mg (+, spin 1/2), 0.14 eV for the Te vacancy (−, spin 1/2), 0.31 eV for the Mg vacancy (−, spin 1/2) and 0.31 eV for Mg on Si (−, spin 1/2)."]}, "run_times": {"this_property": ["Our DFT code, r²SCAN single point, 2 runs (8 atoms): 10 s (36 k-points) and 12 s (147 k-points) on 4 vCPUs (AMD EPYC).", "Our DFT code, r²SCAN single point with band energies, 2 runs (8 atoms, 36 k-points): 12 s (bands at 17 k-points) and 16 s (bands at 39 k-points) on 4 vCPUs (AMD EPYC).", "Our DFT code, HSE06 single point with band energies (8 atoms, 75 k-points, bands at 3 k-points): 78 s on 16 vCPUs (AMD EPYC).", "Our DFT code, r²SCAN single point with band energies (8 atoms, 75 k-points, bands at 4 k-points): 12 s on 4 vCPUs (Intel Xeon Platinum 8488C).", "Our DFT code, r²SCAN DFPT Γ-point phonons, permittivity and Born charges with their ground state (8 atoms, 5×5×5 k-mesh, 7×7×7 k-mesh for the density and further k-points of its own for the field's response): 4.6 min on 4 vCPUs (Intel Xeon 6975P-C).", "pydefect, finite-size charge corrections, 104 runs: 2 to 4 s each on 4 vCPUs, summing to 3.9 min.", "Its runs, timed or not, include those on the perfect crystal, and any on an element, but not those behind its hull of competing phases."]}}